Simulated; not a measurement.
{"title": "the first reaction of F₂ near the Si–N back bond of (*N)SiF₃, on amorphous Si₃N₄ with 4.3 F and 4.3 NH per nm² (after 2 HF), at site 1", "sort": "an etchant's first reaction at a bond", "process": "chemical etching, by neutral molecules or atoms in a vacuum, with no ions, light or solvent", "equation": "the surface + F₂(g) → F (on a further H86) + F (on a further N57), with the surface's N54–H86 parted, which frees HF", "notation": "A star marks an atom that is bound to the rest of the solid, a dot a dangling bond, and (g) one molecule or atom in the gas.", "surface": "amorphous Si₃N₄ with 4.3 F and 4.3 NH per nm². The surface had already been through (*N)₃SiF + HF(g) → (*N)₂SiF₂ + *NH. Then came (*N)₂SiF₂ + HF(g) → (*N)SiF₃ + *NH. Each earlier step gave the lowest such product that a search found, whatever its barrier. The values are those of this slab's site 1 alone, and a glass's other sites can differ widely, even with the same formula.", "molecules": ["F₂, fluorine"], "method": {"slab": "The slab was cut from a glass that learned NEP potentials quenched from the melt, and that r²SCAN+rVV10 relaxed to zero stress. Its lower part is held, and the cut bonds there are capped with H. The learned PET-MAD-S 1.6 annealed both the glass and the slab's top, and r²SCAN+rVV10 then chose among several forms. For this record DFT relaxed all but the 39 held atoms of the slab's 99 (Si₃₁N₄₁H₂₀F₇), in a periodic cell of 10.73 by 10.87 Å at 87° (1.16 nm²) that is 25 Å high. The cell's sides and the held atoms' places were set beforehand, with our DFT code, another plane-wave PAW code.", "dft": "Plane-wave PAW DFT in VASP 6.6.1, with a cutoff of 500 eV, the Γ point alone, Gaussian smearing of 0.01 eV and a dipole correction. Each gas is one molecule in a box, at the same cutoff. The PAW datasets are VASP's F_GW_new, H_GW, N_GW_new and Si, whose projectors are applied in real space on slabs. Structures were converged on r²SCAN+rVV10's own forces, to 0.03 eV/Å unless a doubt says otherwise, by our optimiser, in which a learned potential only chooses the next point. Each energy is then a single point from a fresh start, with its total moment held at a whole number. Where a closed shell on a slab had orbitals that polarise easily, or a narrow gap, a start with opposed moments was tried too, and a triplet if that won, if the gap was narrow or, in r²SCAN+rVV10, if one atom had filled and empty levels close together. A molecule with a small gap was tried at other total moments. Other methods began from r²SCAN+rVV10's moments, and on a slab kept an open shell's total. The lowest state is given, and that search can miss a lower one. The values in HSE06-D3(BJ), rev-vdW-DF2 and RPBE are such single points on r²SCAN+rVV10's structures, and not those methods' own minima or saddles. RPBE has no dispersion term, so can put a state that dispersion binds, as it does a large adsorbed molecule, far too high. Short launches in RPBE start each run, seed its spins, and print the charges of r²SCAN+rVV10's orbitals, which they then hold still. Their energies and forces, of which VASP can warn, aren't used. HSE06's exact exchange is on VASP's coarser grid (PRECFOCK = Fast), which by an estimate puts about 1% of such cases off by 0.02 to 0.05 eV, or over 10% of a small value.", "search": "Paths were searched with the potential PET-MAD (PET-MAD-S 1.6, learned from r²SCAN without spin), with D3(BJ) added. From 3 choices of reacting atoms it relaxed 133 poses with the bonds half made, tried to climb from 28 of them to saddles, and drove the bonds from 10 other starts, and found 12 paths, repeats included. The choices were of these sorts: end on; side on. One of the lowest paths was then tried in DFT. A lower path, or another reaction altogether, may exist. Any barrier between the gas and the path's start wasn't searched for in DFT. Beside those counts, a second search from 40 new starts, with another learned potential, offered DFT no further path. Paths that begin after some other reaction were refused.", "zero_point_terms": "They are harmonic, from the vibrations of 9 atoms at and around the reacting bonds, with all the others held. DFT's are from central differences of 0.03 Å, which soften the turning of an X–H, so that a free H₂'s or HF's reads up to about 200i cm⁻¹. "}, "known_errors": ["Where 17 saddles from the same search were set against experiments, mostly for small molecules on silicon and metals, r²SCAN+rVV10's energy from the gas was off by 0.38 eV on average (70% of their mean size), and too low in 16. Against seven measured activation energies of eliminations from silanes, halodisilanes and germanes in the gas, r²SCAN+rVV10 with zero-point terms was off by 0.18 eV on average (8%), and missed our mark on the changes between like reactions (0.28 eV off, or about 100% of their mean size). On those molecules ωB97M-V (7%) and CCSD(T) (5%) met our marks. The highest step of one atom's removal didn't predict the measured activation energies of eight whole etches of Si and SiO₂, and missed our mark. Three of those, all by halogens or their atoms, had a stage for which no path to a stable product was found, and the other five were off by 0.8 eV on average (about 80%). These checks, and any counts of repeated searches, are from calculations in our DFT code, another code. The quickest 26 of 28 steps that were searched afresh in both codes had the same sort of outcome, though in one a search found only a part of the path. Their r²SCAN+rVV10 barriers and other energies differed by a mean 0.018 eV (under 2%), and by at most 0.05 eV but for two reaction energies (0.13 and 0.28 eV), whose searches probably found different products. The other 2 weren't compared.", "In a random 44 steps with a whole barrier, a harder search from another seed moved that by a mean 0.04 eV (3%), and lowered no highest saddle by over 0.05 eV, but in two it found only a barrier 0.3 or 0.5 eV (5 or 48%) higher. Of eight with a partial or stray path, it lowered one by 1.05 eV (75% of those barriers' mean). Of 11 with no barrier, it gave a saddle in one. ", "Energies are electronic ones, extrapolated to no smearing, with no zero-point, thermal or entropy terms and no spin–orbit coupling. They hold for this slab and coverage, and the slab's size wasn't varied for this case.", "A surface that earlier steps prepared may not be in its lowest form. ", "Only this bond was searched, so the etchant may react more easily at another. "], "doubts": ["This is one patch of 1.2 nm² of one glass, whose sites differ from each other and from other patches'. Its top has tetrahedra that share an edge, which may be unusually reactive.", "Some of these results are doubtful; see the notes after them."], "reacting_bonds": {"mechanism_searched": "A search for the cleavage of just this bond found no path from the whole etchant and surface. So this one asked only for one F–F bond's parting beside it, and the equation tells what followed.", "how_the_search_began": "side on", "bonds_to_break": ["F100–F101"], "pairs_that_the_search_drew_together": ["Si71–F100", "N70–F101"], "bonds_free_to_break_or_stay": ["Si71–N70"]}, "outcome": "No barrier was found along this path. DFT followed it downhill to the reacted state. It starts 0.07 eV below the reactants apart, with the gas's nearest atom 3.0 Å from one of the surface's. The gas can also stay whole, as the adsorbed complex, and the barrier from that is unknown.", "values": [{"quantity": "barrier from the path's start to its end", "definition": "No saddle was found, in r²SCAN+rVV10. The other methods didn't test that.", "eV": {"r²SCAN+rVV10": 0.0}}, {"quantity": "adsorption energy", "definition": "The energy of the adsorbed complex less that of the reactants apart. It's negative where the gas binds, before it reacts. Only places near the reacting sites were searched.", "eV": {"r²SCAN+rVV10": -0.15, "HSE06-D3(BJ)": -0.04, "rev-vdW-DF2": -0.09, "RPBE": 0.08}}, {"quantity": "reaction energy", "definition": "The energy of the path's end less that of the reactants apart. It's negative where the step releases energy. The product is the minimum in which this path ends, and may not be the lowest.", "eV": {"r²SCAN+rVV10": -1.56, "HSE06-D3(BJ)": -1.35, "rev-vdW-DF2": -1.48, "RPBE": -0.86}}], "states": {"about": "All of these are r²SCAN+rVV10's, unless a key names another method. An atom's number is its place in the cell, and a bonded neighbour is any atom within about 1.3 times the sum of the covalent radii, which at a saddle can be a mere contact. Energies count from the surface before the step, with any arriving gas far away. A slab's gap and edges are those of the whole thin slab at its k-points, surface states and underside included, so they aren't the material's own. Where a molecule has no bound empty level, its LUMO is a state of its box. The dipole is the whole cell's, and is positive where its positive end is on top. Bader's charges are from VASP's smooth valence density, in basins that critic2 found, and in tests lay up to 0.23 e from those of our DFT code (about 6% of Si's, and 10% of H's). ", "in_order": [{"state": "the surface before the step", "is": "a minimum", "lengths_Å": {"Si71–N70": 1.67}, "bonded_neighbours_Å": {"N70": "Si71 1.67, Si69 1.72, Si60 1.77", "Si71": "F95 1.57, F98 1.58, F96 1.58, N70 1.67"}, "bader_charges_e": {"N70": -2.32, "Si71": 3.25}, "gap_eV": {"r²SCAN+rVV10": 4.21, "HSE06-D3(BJ)": 5.08}, "band_edges_from_the_vacuum_eV": {"r²SCAN+rVV10": {"highest_filled": -6.19, "lowest_empty": -1.97}, "HSE06-D3(BJ)": {"highest_filled": -6.86, "lowest_empty": -1.79}}, "dipole_e_Å": -0.58}, {"state": "the arriving gas", "is": "a molecule of F₂", "lengths_Å": {"F100–F101": 1.4}, "bonded_neighbours_Å": {"F100": "F101 1.40", "F101": "F100 1.40"}, "bader_charges_e": {"F100": 0.0, "F101": 0.0}, "homo_lumo_gap_eV": {"r²SCAN+rVV10": 4.66, "HSE06-D3(BJ)": 7.13}}, {"state": "the adsorbed complex", "is": "a minimum off the path, the lowest that was found with the gas whole, which may lie at another site", "energy_eV": -0.15, "lengths_Å": {"F100–F101": 1.41, "F101–F93": 2.47, "F100–Si71": 3.45}, "bonded_neighbours_Å": {"Si71": "F98 1.57, F96 1.58, F95 1.58, N70 1.67", "F93": "Si63 1.61", "F100": "F101 1.41", "F101": "F100 1.41"}, "bader_charges_e": {"Si71": 3.25, "F93": -0.85, "F100": -0.01, "F101": 0.0, "sum over the atoms from the gas": -0.02}, "gap_eV": {"r²SCAN+rVV10": 0.92, "HSE06-D3(BJ)": 2.63}, "dipole_e_Å": -0.59}, {"state": "the path's start", "is": "no minimum, but the point from which DFT's free relaxation began, as the potential's search placed it", "energy_eV": -0.07, "lengths_Å": {"F100–F101": 1.4, "Si71–F100": 4.22, "N70–F101": 4.39, "Si71–N70": 1.67}}, {"state": "the path's end", "is": "a minimum", "energy_eV": -1.56, "lengths_Å": {"F100–F101": 2.76, "Si71–F100": 4.76, "N70–F101": 3.39, "Si71–N70": 1.68}, "bonded_neighbours_Å": {"N70": "Si71 1.68, Si69 1.69, Si60 1.77", "Si71": "F95 1.57, F98 1.57, F96 1.58, N70 1.68", "F100": "H86 0.98", "F101": "N57 1.46"}, "bader_charges_e": {"N70": -2.32, "Si71": 3.25, "F100": -0.81, "F101": -0.35, "sum over the atoms from the gas": -1.16}, "gap_eV": {"r²SCAN+rVV10": 3.15, "HSE06-D3(BJ)": 4.41}, "dipole_e_Å": -0.93, "other_bonds_since_the_reactants": "N43–Si52, N57–F101 and H86–F100 formed, and N54–H86 parted"}]}, "structures": {"about": "Positions in Å of the reacting groups and the atoms that hold them, with the vacuum along +z. The minima and saddles are r²SCAN+rVV10's. The slab is periodic in its plane, so two bonded atoms may be printed a cell apart.", "the path's start": "N57 3.06 7.96 12.12; Si60 4.49 10.63 12.25; Si69 2.21 9.28 12.90; N70 3.29 10.46 13.54; Si71 2.98 11.23 14.99; H86 5.65 14.92 12.49; F95 3.03 10.28 16.24; F96 1.55 11.92 15.01; F98 4.02 12.38 15.23; F100 5.82 19.26 17.19; F101 4.26 7.53 16.67", "the path's end": "N57 3.06 7.96 12.13; Si60 4.46 10.65 12.27; Si69 2.13 9.42 12.89; N70 3.23 10.53 13.55; Si71 2.94 11.31 15.01; H86 5.22 15.18 13.18; F95 2.96 10.32 16.23; F96 1.52 12.00 15.01; F98 4.02 12.42 15.26; F100 4.91 15.54 14.03; F101 3.30 7.15 13.32"}, "notes_on_the_results": {"doubts": ["By the path's end, N54–H86 parted too. The search didn't ask for that, and the energies include it."]}, "run_times": ["search for the lowest product with the learned potential PET-MAD and D3(BJ), 3 runs (97 to 101 atoms): 308 to 396 s each on 16 vCPUs (AMD EPYC, Intel Xeon).", "r²SCAN+rVV10 relaxation in VASP, with the learned potential PET-MAD choosing the steps, 2 runs (95 to 97 atoms): 328 to 342 s each on 16 vCPUs (AMD EPYC).", "r²SCAN+rVV10 single point in VASP, after a rough start in RPBE, 14 runs (95 to 101 atoms): 145 to 576 s each on 32 vCPUs (AMD EPYC, Intel Xeon).", "r²SCAN+rVV10 relaxation of a molecule in VASP, with the learned potential PET-MAD choosing the steps, 4 runs (2 to 5 atoms): 96 to 136 s each on 8 vCPUs (AMD EPYC, Intel Xeon).", "r²SCAN+rVV10 single point of a molecule in VASP, after a rough start in RPBE, 4 runs (2 to 5 atoms): 82 to 95 s each on 8 vCPUs (AMD EPYC, Intel Xeon).", "r²SCAN+rVV10 relaxation in VASP, with the learned potential PET-MAD choosing the steps, 10 runs (96 to 101 atoms): 210 to 859 s each on 32 vCPUs (AMD EPYC, Intel Xeon).", "relaxations with the learned potential PET-MAD and D3(BJ) (99 atoms): 523 s on 8 vCPUs (AMD EPYC).", "search for the step's paths with the learned potential PET-MAD and D3(BJ), 2 runs (101 atoms): 4,982 to 5,178 s each on 16 vCPUs (AMD EPYC, Intel Xeon).", "starts for a second search with the learned potential PET-MAD and D3(BJ), 2 runs (101 atoms): 375 to 614 s each on 8 vCPUs (AMD EPYC).", "searches for saddles and their ends with a learned potential, and not DFT, 2 runs (101 atoms): 82 to 232 s each on one shared H100.", "first guesses at the step's saddles with the learned potential PET-MAD and D3(BJ) (101 atoms): 439 s on 16 vCPUs (Intel Xeon).", "relaxations with a learned potential, and not DFT (96 atoms): 23 s on one shared H100.", "checks of the proposed structures with the learned potential PET-MAD and D3(BJ) (101 atoms): 49 s on 8 vCPUs (Intel Xeon).", "rev-vdW-DF2 single point of a molecule in VASP, after a rough start in RPBE, 2 runs (2 to 5 atoms): 32 to 82 s each on 8 vCPUs (AMD EPYC).", "RPBE single point of a molecule in VASP, after a rough start in RPBE, 2 runs (2 to 5 atoms): 15 to 48 s each on 8 vCPUs (AMD EPYC).", "HSE06-D3(BJ) single point of a molecule in VASP, after a rough start in RPBE, 2 runs (2 to 5 atoms): 27 to 30 s each on 8 vCPUs (AMD EPYC).", "rev-vdW-DF2 single point in VASP, after a rough start in RPBE, 5 runs (96 to 101 atoms): 112 to 2,101 s each on 16 vCPUs (AMD EPYC, Intel Xeon).", "RPBE single point in VASP, after a rough start in RPBE, 5 runs (96 to 101 atoms): 76 to 124 s each on 16 vCPUs (AMD EPYC, Intel Xeon).", "HSE06-D3(BJ) single point in VASP, after a rough start in RPBE, 5 runs (96 to 101 atoms): 179 to 288 s each on 32 vCPUs (AMD EPYC, Intel Xeon).", "r²SCAN+rVV10 force constants by finite differences in VASP, 5 runs (96 to 101 atoms): 1,325 to 4,026 s each on 32 vCPUs (AMD EPYC, Intel Xeon).", "r²SCAN+rVV10 force constants by finite differences in VASP, 2 runs (2 to 5 atoms): 323 to 644 s each on 8 vCPUs (AMD EPYC).", "r²SCAN+rVV10 search for saddles and their ends in VASP, with the learned potential PET-MAD choosing the steps (101 atoms): 2,014 s on 32 vCPUs (AMD EPYC).", "search for open lines to the bond with the learned potential PET-MAD and D3(BJ) (101 atoms): 865 s on 16 vCPUs (AMD EPYC)."]}